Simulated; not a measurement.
{"formula": "Lu(IO3)F2", "space_group": "C2", "property": "relaxed structure and formation energy", "method": {"name": "r²SCAN", "program": "our DFT code", "known_error": "On oxides and halides in our tests, it missed measured formation enthalpies by 0.07 eV per atom and volumes by 1% on average. Its competing phases and elements may have used any of our builds. Put on one zero, their energies agreed within 0.13 meV per atom in nine of ten, but about one magnetic run in fifty ended in another state."}, "notes": ["A learned potential took the relaxation's first steps, and DFT finished it. No distortion of lower symmetry was looked for, except any that an order of spins or orbitals brings, so the crystal may be unstable against one.", "The values with spin–orbit coupling rest on a further run, with no atom moved. All the others leave it out. In our tests on six compounds, our DFT code and VASP differed by 0.01 eV per atom on average in the coupling's effect on the formation energy.", "The hull is built from a list of measured and predicted phases of these elements, in the same method. Most of those were relaxed by a learned potential and then loosely by DFT, which in a few left the potential's cell as it was.", "A label such as O1 counts that element's sites, in the structure's order.", "Our list of phases has no other structure of this formula, so none was compared.", "The gap in r²SCAN is typically 20 to 30% too narrow, by our tests.", "With spin–orbit coupling a gap in r²SCAN is usually too narrow, so it needn't be nearer the real one than the gap without."], "values": {"formation_energy_eV_per_atom": -2.311, "energy_above_hull_meV_per_atom": 3, "cohesive_energy_eV_per_atom": 4.58, "band_gap_eV": 4.36, "gap_is_direct": false, "least_direct_gap_eV": 4.42, "density_g_per_cm3": 7.03, "volume_Å3_per_atom": 13.08, "magnetic_order": "none", "formation_energy_with_spin_orbit_eV_per_atom": -2.299, "band_gap_with_spin_orbit_eV": 4.23, "least_direct_gap_with_spin_orbit_eV": 4.32, "dimensions_of_bonding": 3, "is_polar": true, "nearest_neighbours_Å": {"I–O": 1.81, "Lu–F": 2.21}, "neighbours": {"Lu": "4 F at 2.21 to 2.29 Å and 4 O at 2.24 to 2.55 Å", "I": "3 O (1 at 1.81, 1 at 1.82 and 1 at 1.83 Å) and 1 F at 2.65 Å [IO₃ trigonal pyramid]", "O1": "1 I at 1.83 Å and 2 Lu at 2.30 and 2.55 Å", "O2 and O3": "1 I at 1.81 to 1.82 Å and 1 Lu at 2.24 to 2.26 Å", "F1": "2 Lu at 2.29 Å (145° apart)", "F2": "2 Lu at 2.21 Å (109° apart)", "F3": "2 Lu at 2.24 and 2.27 Å (152° apart) and 1 I at 2.65 Å"}, "shortest_distances_of_other_pairs_Å": {"Lu–Lu": 3.61}, "lowest_mixture_of_other_formulas": [{"formula": "Lu(IO3)3", "space_group": "P2_1/c", "share_of_atoms": 0.619, "formation_energy_eV_per_atom": -1.035, "structure_is_from": "the Materials Project"}, {"formula": "LuF3", "space_group": "Pnma", "share_of_atoms": 0.381, "formation_energy_eV_per_atom": -4.392, "structure_is_by_analogy": true}], "energy_above_that_mixture_meV_per_atom": 3}, "structure": {"cell": {"a": 12.259, "b": 5.258, "c": 5.794, "beta": 101.26}, "sites": [["Lu", "4c", 0.1128, 0, 0.3415], ["I", "4c", 0.1325, 0.462, 0.8621], ["O", "4c", 0.0821, 0.1832, 0.6838], ["O", "4c", 0.1043, 0.3691, 0.1456], ["O", "4c", 0.2208, 0.8762, 0.0862], ["F", "2a", 0, 0.868, 0], ["F", "2b", 0, 0.7564, 0.5], ["F", "4c", 0.22, 0.6936, 0.5346]], "relaxed_in": "r²SCAN", "before_relaxation": {"source": "a guess, made by putting other elements into another crystal's structure, and relaxing or resizing it with learned potentials", "space_group": "C2", "cell": {"a": 12.237, "b": 5.194, "c": 5.79, "beta": 100.98}, "sites": [["Lu", "4c", 0.1123, 0, 0.3408], ["I", "4c", 0.1326, 0.4644, 0.8615], ["O", "4c", 0.082, 0.1796, 0.6823], ["O", "4c", 0.104, 0.37, 0.1477], ["O", "4c", 0.2196, 0.8738, 0.0852], ["F", "2a", 0, 0.8658, 0], ["F", "2b", 0, 0.7509, 0.5], ["F", "4c", 0.2191, 0.6878, 0.5355]]}}, "notes_on_the_results": {"notes": ["Through its 4 O and 4 F, Lu shares a face with 1 Lu, an edge with 1 I, and corners with 3 Lu and 4 I. Through its 3 O and 1 F, I shares an edge with 1 Lu, and corners with 4 Lu.", "The formation energy is relative to hcp Lu (ferromagnetic in r²SCAN, unlike the real metal; the moments lower that metal by about 25 meV per Lu atom), solid I₂, O₂ molecules and F₂ molecules.", "The relaxed crystal is itself among the listed phases, one built by analogy with a form of BiIO₃F₂.", "No moments survive from a start with parallel spins.", "The band gap is indirect, from Γ to the zone-boundary point k = (1, 0, −0.5). The least direct gap lies at the zone-boundary point k = (1, 0, −0.5). Here k is in the reciprocal axes of the conventional cell."]}, "run_times": {"relaxation_and_ground_state": ["The learned potential PET-MAD, first guess at the structure, which DFT may not use (14 atoms): 12 s on 4 vCPUs (Intel Xeon).", "Our DFT code, r²SCAN single point, 2 runs (14 atoms): 10 s (36 k-points) and 38 s (50 k-points, spin-polarised) on 4 vCPUs (Intel Xeon).", "Our DFT code, r²SCAN single point (14 atoms, 243 k-points): 17 s on 16 vCPUs (Intel Xeon).", "Our DFT code, r²SCAN relaxation (14 atoms, 50 k-points, 7 steps): 35 s on 4 vCPUs (Intel Xeon).", "Our DFT code, r²SCAN single point with band energies (14 atoms, 50 k-points, bands at 103 k-points): 11 s on 16 vCPUs (Intel Xeon).", "Our DFT code, r²SCAN single point with band energies, 2 runs (14 atoms, 50 k-points): 16 s (bands at 10 k-points) and 27 s (bands at 36 k-points) on 4 vCPUs (Intel Xeon).", "Our DFT code, r²SCAN+SOC single point with band energies, 2 runs (14 atoms, 36 k-points): 14 s (bands at 12 k-points) and 17 s (with a search for the band edges over many further k-points) on 16 vCPUs.", "Together these used 25 vCPU-minutes."]}}